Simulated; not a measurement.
{"formula": "Dy3NiGaS7", "space_group": "P6_3", "property": "relaxed structure and formation energy", "method": {"name": "r²SCAN", "program": "our DFT code", "known_error": "On compounds of trivalent lanthanides with 4f in the core in our tests, it missed measured volumes by 1.5% and five formation enthalpies by 0.1 eV per atom on average. Its competing phases and elements may have used any of our builds. Put on one zero, their energies agreed within 0.13 meV per atom in nine of ten, but about one magnetic run in fifty ended in another state."}, "notes": ["A learned potential took the relaxation's first steps, and DFT finished it. No distortion of lower symmetry was looked for, except any that an order of spins or orbitals brings, so the crystal may be unstable against one.", "The hull is built from a list of measured and predicted phases of these elements, in the same method. Most of those were relaxed by a learned potential and then loosely by DFT, which in a few left the potential's cell as it was.", "A label such as S1 counts that element's sites, in the structure's order.", "Our list of phases has no other structure of this formula, so none was compared.", "Dy is calculated as trivalent, with its 4f electrons held in the core, so their moment and levels are left out. Its PAW file is pslibrary's, regenerated with an added f projector that was set by agreement with VASP.", "Holding 4f in the core leaves false steps in formation energy from one lanthanide to the next. The energy above the hull mostly cancels these steps. A frozen 4f shell overstates the lanthanides' contraction. In our r²SCAN tests against measured cells, insulators' volumes were typically 2% too large with Pr or Nd and 1 to 2% too small with Dy to Tm, against 0.5% too large with Y, La or Lu.", "r²SCAN can choose the wrong magnetic order, or give one to a crystal that really has none."], "caution": "Some of these results are doubtful; see the notes after them.", "structure": {"cell": {"a": 9.555, "c": 6.143}, "sites": [["Dy", "6c", 0.1564, 0.3763, 0], ["Ni", "2a", 0, 0, 0.3331], ["Ga", "2b", "1/3", "2/3", 0.4264], ["S", "2b", "1/3", "2/3", 0.7913], ["S", "6c", 0.0875, 0.5666, 0.2691], ["S", "6c", 0.1014, 0.2322, 0.5937]], "relaxed_in": "r²SCAN", "before_relaxation": {"source": "a calculated one from the Materials Project", "space_group": "P6_3", "cell": {"a": 9.547, "c": 6.162}, "sites": [["Dy", "6c", 0.1562, 0.3749, 0], ["Ni", "2a", 0, 0, 0.3236], ["Ga", "2b", "1/3", "2/3", 0.4291], ["S", "2b", "1/3", "2/3", 0.7948], ["S", "6c", 0.0857, 0.5657, 0.2687], ["S", "6c", 0.1007, 0.2318, 0.5888]]}}, "values": {"formation_energy_eV_per_atom": -1.766, "energy_above_hull_meV_per_atom": 1, "band_gap_eV": 1.6, "gap_is_direct": false, "least_direct_gap_eV": 1.69, "density_g_per_cm3": 5.75, "volume_Å3_per_atom": 20.24, "magnetic_order_without_4f_moments": "antiferromagnetic", "kind_of_order_is_decided_in_this_method": true, "net_moment_without_4f_moments_μB_per_formula_unit": 0.0, "dimensions_of_bonding": 3, "is_polar": true, "nearest_neighbours_Å": {"Ga–S": 2.24, "Ni–S": 2.42, "Dy–S": 2.74}, "neighbours": {"Dy": "7 S at 2.74 to 3.00 Å [2 more S at 3.81 to 3.84 Å]", "Ni": "6 S (3 at 2.42 and 3 at 2.50 Å) [NiS₆ octahedron, angles 84 to 95°]", "Ga": "4 S (1 at 2.24 and 3 at 2.26 Å) [GaS₄ tetrahedron, angles 103 to 115°]", "S1": "1 Ga at 2.24 Å and 3 Dy at 2.74 Å", "S2": "1 Ga at 2.26 Å and 3 Dy (1 at 2.77, 1 at 2.83 and 1 at 3.00 Å)", "S3": "2 Ni at 2.42 and 2.50 Å and 3 Dy (1 at 2.75, 1 at 2.77 and 1 at 2.84 Å)"}, "shortest_distances_of_other_pairs_Å": {"Ni–Ni": 3.07, "Dy–Ni": 3.29, "Dy–Ga": 3.57}, "lowest_mixture_of_other_formulas": [{"formula": "Dy3GaS6", "space_group": "Cmc2_1", "share_of_atoms": 0.833, "formation_energy_eV_per_atom": -2.023, "structure_is_from": "the Materials Project"}, {"formula": "NiS", "space_group": "P6_3/mmc", "share_of_atoms": 0.167, "formation_energy_eV_per_atom": -0.486}], "energy_above_that_mixture_meV_per_atom": 1}, "notes_on_the_results": {"notes": ["Through its 7 S, Dy shares a face with 1 Ni, edges with 4 Dy, 1 Ni and 1 Ga, and corners with 6 Dy, 1 Ni and 2 Ga. Through its 6 S, Ni shares faces with 3 Dy and 2 Ni, edges with 3 Dy, and corners with 3 Dy. Through its 4 S, Ga shares edges with 3 Dy, and corners with 6 Dy.", "The formation energy is relative to hcp Dy (taken without spin, though weak 5d moments would lower that metal by about 20 meV per atom in r²SCAN with 4f frozen), ferromagnetic fcc Ni, α-Ga and orthorhombic S₈.", "The relaxed crystal is itself among the listed phases, one from the Materials Project, and the Materials Project or the COD lists a sample in its space group.", "The band gap is indirect, from a point near k = (0.17, 0.04, 0.33) to L. At their nearest, the two edges' k-points lie 0.29 Å⁻¹ apart. The least direct gap lies at a point near k = (0.2, 0.07, 0.29). Here k is in the reciprocal axes of the conventional cell.", "Without a U, the gap in r²SCAN of a compound with moments on an open d shell can be several times too narrow."]}, "run_times": {"relaxation_and_ground_state": ["The learned potential PET-OMat, first guess at the structure, which DFT may not use (24 atoms): 8 s on 4 vCPUs (Intel Xeon).", "Our DFT code, r²SCAN single point, 3 runs (24 atoms, 36 k-points): from 20 s (light settings) to 41 s (spin-polarised) on 4 vCPUs (AMD EPYC), summing to 98 s.", "Our DFT code, r²SCAN single point, 8 runs (spin-polarised): from 14 s (24 atoms, 36 k-points, light settings) to 70 s (48 atoms, 32 k-points, light settings) on 16 vCPUs (AMD EPYC), summing to 5.3 min.", "Our DFT code, r²SCAN relaxation, 2 runs (24 atoms, spin-polarised): 47 s (36 k-points, 7 steps) and 54 s (96 k-points, 5 steps) on 16 vCPUs (AMD EPYC).", "Our DFT code, r²SCAN single point with band energies, 3 runs (24 atoms, 96 k-points, spin-polarised): from 53 s (bands at 21 k-points) to 79 s (bands at 61 k-points) on 16 vCPUs (AMD EPYC), summing to 3.4 min.", "Together these used 2.9 vCPU-hours."]}}